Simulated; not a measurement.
{"material": "amorphous SiO₂/largely crystalline HfO₂ with an oxide layer of 50% Ta and 50% V", "family": "dipole layers between amorphous silica and largely crystalline hafnia", "design": {"dopant": "Ta", "codopant": "V", "share": 50}, "added_cations_1e14_per_cm2": {"Ta": 3.63, "V": 3.63}, "method": "Learned potentials made this structure. NEP89 quenched the two films, and PET-MAD relaxed them, and then, with every mass set to 25 u, melted the middle of the stack at 5000 K, held it at 3200 K for 4.5 ps, cooled it to 1400 K in 9 ps and then to 100 K, and relaxed it. r²SCAN at 500 eV (PAW, Γ point, dipole correction) then relaxed it for up to 12 steps, towards 0.12 eV/Å. Atoms tagged 0 stayed where the potentials put them, and those tagged 2 moved as one body. The undoped stacks' and crystalline oxides' values were calculated beforehand in the DFT code, with the same PAW files. A threshold shift is the vacuum step of a blank, which is the same stack with a layer of HfO₂, less this stack's.", "check_against_measurements": "This method missed its check: for six elements, differences between mean shifts were 0.32 V off, where 0.25 was allowed and predicting no change gives 0.44. That supports a large change's direction, and not its size. The other quantities are unchecked. No measured shift was compared for V.", "limits": "There is no silicon channel, gate metal or fixed charge, and the layer was put at the interface by hand. The potentials have no explicit long-range electrostatics. PET-MAD's energies favour large dipoles more than r²SCAN's do, so it probably exaggerates differences between layers. The slab's free faces can set its gap. The melt's height is fixed by an assumed volume for each oxide, which the added thickness mostly repeats.", "note": "This is one small glass. Its step scatters from glass to glass by 0.6 to 1.2 V, depending on the layer, so only the mean of many is a prediction. A state's shares are as the DFT code divides it among the atoms, and another division would give other shares.", "zero_of_the_shifts": "The blank only adds HfO₂ to HfO₂, which should shift nothing, yet its vacuum step lies 0.26 ± 0.05 V from that of the stack with no layer, for an unknown cause. So the zero of these shifts is unsure by about that much, and those from the blank were mostly more negative than the measured ones.", "threshold_shift_of_all_cells_V": {"mean": -0.324, "standard_error": 0.056, "cells": 124, "mean_from_the_stack_with_no_layer": -0.07}, "r2SCAN": {"vacuum_step_hafnia_less_silica_eV": -1.028, "slab_gap_eV": 1.986, "highest_filled_state_shares": {"O": 0.96, "Si": 0.0, "Hf": 0.04, "Ta": 0.0, "V": 0.0}, "lowest_empty_state_shares": {"O": 0.25, "Si": 0.01, "Hf": 0.01, "Ta": 0.0, "V": 0.73}, "threshold_shift_V": -0.395, "largest_force_left_eV_per_angstrom": 0.199, "dopants": {"Ta": {"effective_coordination_number": 4.71, "oxygen_bond_angstrom": 1.916, "share_of_its_oxygens_on_Si": 0.28, "share_of_its_oxygens_on_Hf": 0.56}, "V": {"effective_coordination_number": 3.91, "oxygen_bond_angstrom": 1.713, "share_of_its_oxygens_on_Si": 0.27, "share_of_its_oxygens_on_Hf": 0.4}}, "Si_O_Si_bridges": 43, "oxygens_on_one_Si": 10, "O_O_bonds": 0}, "structure_from_the_learned_potentials": {"cell_angstrom": [10.5, 10.5, 30.0], "elements": "O O Si O O O O O O Si Si O Si Si Si O O O Si O O O Si O O O Si Si O O Si O O O Si O Si O O Si O O O O O Si O Si O Si Si O O Si Si Si O O O O O Si O O O O Si Si O O O O Hf Hf O Hf O O Hf O Hf O O Hf Hf O Hf O Hf O O O O O O Hf O O O O O Hf O Hf O O Hf Hf O O Hf O O O O O O O O O Hf O O O O Hf O O Hf Hf Hf O O Hf O Hf Hf O O O O O Hf O O O O O O O Ta V O O O O Ta O Ta O O O O O Ta V O O V O O V", "tags": "1000010001111101010001000001111010010001110111011001110010010001001010101112121211112221212222111111221111212121222121221211221211112222222211221111111111111111111111111111", "positions_angstrom": [[5.008, 4.421, 10.144], [2.27, 1.735, 8.462], [4.449, 5.534, 6.265], [8.019, 7.15, 5.272], [8.524, 3.012, 6.497], [10.33, 5.136, 10.55], [5.318, 6.712, 5.524], [0.569, 9.319, 8.712], [6.514, 10.289, 7.762], [2.069, 1.894, 10.067], [3.204, 9.976, 10.488], [6.017, 8.659, 9.981], [9.502, 6.94, 15.794], [3.916, 3.565, 13.731], [6.81, 8.898, 8.58], [8.933, 7.904, 16.953], [5.598, 1.404, 5.899], [8.341, 9.038, 9.182], [6.651, 0.181, 6.164], [6.735, 7.722, 7.47], [9.37, 0.597, 7.916], [4.313, 2.128, 13.092], [8.494, 4.187, 7.609], [1.124, 5.967, 8.388], [9.398, 8.479, 6.963], [2.342, 7.92, 7.241], [1.857, 1.486, 6.875], [9.965, 3.606, 10.193], [3.433, 2.533, 10.687], [2.415, 7.094, 13.217], [7.338, 3.247, 11.812], [7.057, 4.287, 8.31], [4.334, 4.724, 12.725], [2.818, 5.676, 6.171], [5.484, 4.293, 8.654], [6.815, 4.769, 11.819], [4.62, 2.615, 6.397], [8.17, 0.663, 5.728], [8.886, 5.684, 7.193], [6.059, 8.003, 11.479], [5.03, 9.313, 16.243], [5.766, 8.714, 12.904], [1.88, 10.378, 6.643], [3.179, 8.573, 11.244], [0.782, 2.748, 10.445], [1.017, 6.082, 10.017], [4.791, 5.529, 7.86], [2.293, 7.283, 11.605], [4.526, 0.237, 11.068], [1.972, 9.331, 7.876], [1.638, 6.504, 6.921], [8.698, 3.062, 11.013], [7.638, 3.024, 13.391], [5.281, 5.19, 11.511], [9.27, 1.555, 6.593], [6.573, 7.714, 5.85], [0.824, 7.501, 10.853], [0.367, 1.914, 6.316], [4.869, 4.063, 5.665], [6.177, 2.238, 11.283], [4.868, 2.918, 7.999], [9.285, 6.987, 6.311], [3.149, 9.836, 8.868], [7.454, 7.299, 12.068], [9.59, 3.572, 8.637], [6.321, 9.27, 5.378], [4.624, 1.786, 11.514], [9.541, 9.507, 8.219], [1.94, 0.443, 10.792], [3.066, 2.214, 6.078], [2.498, 5.87, 10.752], [0.346, 6.641, 5.92], [4.786, 5.132, 20.008], [8.401, 4.63, 20.675], [10.403, 0.646, 21.072], [3.119, 0.675, 23.191], [6.643, 0.515, 21.036], [8.369, 9.767, 22.712], [1.532, 10.021, 20.405], [6.618, 7.362, 24.725], [9.092, 9.702, 17.765], [8.722, 7.036, 14.386], [9.996, 5.937, 21.063], [1.566, 0.337, 17.322], [10.118, 5.923, 23.202], [3.115, 4.549, 24.675], [8.372, 3.258, 24.298], [7.481, 3.294, 16.206], [4.87, 8.51, 24.296], [5.488, 9.154, 18.975], [1.37, 7.039, 22.909], [4.867, 1.794, 22.905], [4.869, 7.041, 22.907], [3.117, 9.799, 24.659], [3.821, 3.368, 19.99], [7.092, 2.873, 18.18], [7.416, 9.105, 14.757], [2.939, 0.91, 21.056], [7.293, 2.97, 20.213], [1.528, 1.6, 19.128], [10.117, 7.361, 24.725], [3.119, 5.922, 23.202], [8.815, 4.469, 18.654], [1.323, 6.302, 20.297], [9.048, 1.416, 15.027], [9.753, 3.0, 20.902], [6.618, 5.925, 23.199], [3.868, 1.571, 19.2], [10.123, 2.108, 24.718], [2.914, 4.732, 17.028], [8.369, 8.513, 24.297], [1.117, 4.284, 19.533], [8.374, 4.517, 22.719], [1.373, 1.793, 22.9], [1.364, 9.765, 22.711], [1.922, 8.148, 20.279], [6.621, 9.805, 24.668], [3.042, 10.092, 18.746], [4.874, 9.766, 22.713], [10.124, 4.551, 24.676], [1.199, 2.684, 20.757], [3.119, 2.105, 24.725], [10.353, 10.262, 16.285], [0.379, 9.823, 18.698], [4.864, 4.515, 22.719], [4.868, 3.258, 24.3], [0.72, 3.32, 16.854], [6.619, 4.552, 24.67], [4.697, 5.454, 16.576], [3.984, 8.499, 17.777], [8.511, 1.263, 20.443], [3.166, 5.83, 20.99], [8.367, 7.042, 22.908], [10.121, 0.674, 23.192], [6.619, 2.111, 24.721], [1.369, 8.509, 24.296], [6.619, 0.676, 23.193], [3.121, 7.359, 24.728], [10.118, 9.803, 24.667], [8.37, 1.793, 22.905], [9.614, 5.418, 16.301], [8.294, 9.62, 19.67], [1.372, 3.258, 24.298], [1.369, 4.514, 22.717], [4.527, 3.793, 15.262], [3.652, 7.11, 15.925], [3.204, 1.844, 17.218], [2.349, 3.62, 14.187], [2.406, 9.19, 16.504], [5.731, 4.502, 18.099], [2.166, 7.947, 14.917], [7.078, 7.538, 13.817], [5.057, 6.741, 11.297], [6.106, 6.515, 14.698], [0.599, 7.237, 15.482], [8.667, 1.48, 18.493], [0.3, 0.477, 14.367], [4.386, 6.599, 18.43], [2.44, 3.176, 16.069], [10.385, 1.067, 12.792], [0.689, 6.442, 18.355], [1.437, 9.46, 14.019], [6.579, 5.491, 20.885], [5.649, 1.612, 18.422], [10.496, 4.782, 17.876], [7.628, 2.241, 14.899], [6.589, 8.098, 21.181], [1.629, 1.402, 15.368], [6.623, 9.372, 20.258], [6.244, 1.155, 14.874], [7.316, 10.418, 17.02], [6.412, 10.089, 15.68]]}, "structure_after_r2SCAN": {"cell_angstrom": [10.5, 10.5, 30.0], "elements": "O O Si O O O O O O Si Si O Si Si Si O O O Si O O O Si O O O Si Si O O Si O O O Si O Si O O Si O O O O O Si O Si O Si Si O O Si Si Si O O O O O Si O O O O Si Si O O O O Hf Hf O Hf O O Hf O Hf O O Hf Hf O Hf O Hf O O O O O O Hf O O O O O Hf O Hf O O Hf Hf O O Hf O O O O O O O O O Hf O O O O Hf O O Hf Hf Hf O O Hf O Hf Hf O O O O O Hf O O O O O O O Ta V O O O O Ta O Ta O O O O O Ta V O O V O O V", "tags": "1000010001111101010001000001111010010001110111011001110010010001001010101112121211112221212222111111221111212121222121221211221211112222222211221111111111111111111111111111", "positions_angstrom": [[5.024, 4.43, 10.146], [2.27, 1.735, 8.462], [4.449, 5.534, 6.265], [8.019, 7.15, 5.272], [8.524, 3.012, 6.497], [10.336, 5.143, 10.549], [5.318, 6.712, 5.524], [0.569, 9.319, 8.712], [6.514, 10.289, 7.762], [2.086, 1.894, 10.066], [3.219, 9.971, 10.479], [5.999, 8.644, 9.956], [9.61, 6.83, 15.714], [4.02, 3.494, 13.715], [6.81, 8.898, 8.58], [9.18, 7.963, 16.764], [5.598, 1.404, 5.899], [8.34, 9.042, 9.183], [6.651, 0.181, 6.164], [6.735, 7.722, 7.47], [9.37, 0.597, 7.916], [4.432, 2.084, 13.038], [8.494, 4.187, 7.609], [1.124, 5.967, 8.388], [9.398, 8.479, 6.963], [2.342, 7.92, 7.241], [1.857, 1.486, 6.875], [9.982, 3.611, 10.194], [3.463, 2.518, 10.667], [2.518, 7.062, 13.183], [7.352, 3.203, 11.796], [7.057, 4.287, 8.31], [4.388, 4.684, 12.729], [2.818, 5.676, 6.171], [5.484, 4.293, 8.654], [6.859, 4.734, 11.805], [4.62, 2.615, 6.397], [8.17, 0.663, 5.728], [8.886, 5.684, 7.193], [6.098, 7.99, 11.451], [4.975, 9.107, 16.365], [5.871, 8.714, 12.871], [1.88, 10.378, 6.643], [3.213, 8.567, 11.228], [0.811, 2.767, 10.411], [1.031, 6.081, 10.017], [4.791, 5.529, 7.86], [2.345, 7.265, 11.582], [4.558, 0.218, 11.026], [1.972, 9.331, 7.876], [1.638, 6.504, 6.921], [8.766, 3.039, 11.081], [7.479, 2.886, 13.39], [5.324, 5.179, 11.52], [9.27, 1.555, 6.593], [6.573, 7.714, 5.85], [0.861, 7.498, 10.858], [0.367, 1.914, 6.316], [4.869, 4.063, 5.665], [6.22, 2.223, 11.158], [4.868, 2.918, 7.999], [9.285, 6.987, 6.311], [3.149, 9.836, 8.868], [7.512, 7.278, 11.95], [9.59, 3.572, 8.637], [6.321, 9.27, 5.378], [4.676, 1.767, 11.45], [9.541, 9.507, 8.219], [1.957, 0.438, 10.787], [3.066, 2.214, 6.078], [2.521, 5.854, 10.722], [0.346, 6.641, 5.92], [4.889, 4.928, 20.012], [8.518, 4.434, 20.641], [10.475, 0.414, 21.039], [3.216, 0.455, 23.148], [6.711, 0.318, 20.998], [8.466, 9.547, 22.669], [1.623, 9.822, 20.355], [6.715, 7.142, 24.682], [9.202, 9.712, 17.722], [8.841, 6.941, 14.299], [10.106, 5.762, 21.018], [1.67, 0.283, 17.337], [10.216, 5.703, 23.159], [3.212, 4.329, 24.633], [8.469, 3.038, 24.256], [7.873, 2.666, 16.13], [4.967, 8.29, 24.253], [5.46, 8.936, 19.014], [1.467, 6.819, 22.867], [4.964, 1.573, 22.862], [4.966, 6.821, 22.864], [3.214, 9.579, 24.616], [3.911, 3.185, 19.97], [7.235, 2.686, 18.116], [7.341, 8.857, 14.858], [3.019, 0.714, 21.025], [7.411, 2.776, 20.165], [1.588, 1.445, 19.128], [10.214, 7.141, 24.682], [3.216, 5.702, 23.159], [8.918, 4.251, 18.619], [1.431, 6.114, 20.232], [8.889, 0.748, 14.349], [9.866, 2.807, 20.893], [6.715, 5.705, 23.156], [4.019, 1.384, 19.202], [10.22, 1.888, 24.676], [3.012, 4.518, 17.09], [8.466, 8.293, 24.254], [1.19, 4.121, 19.484], [8.471, 4.297, 22.676], [1.47, 1.573, 22.857], [1.461, 9.544, 22.669], [2.126, 7.953, 20.046], [6.718, 9.585, 24.625], [3.118, 9.99, 18.734], [4.971, 9.546, 22.67], [10.221, 4.331, 24.634], [1.306, 2.525, 20.747], [3.216, 1.885, 24.682], [10.355, 10.685, 16.38], [0.479, 9.653, 18.651], [4.962, 4.295, 22.677], [4.965, 3.038, 24.258], [0.799, 3.22, 16.712], [6.716, 4.332, 24.627], [4.729, 5.289, 16.631], [3.899, 8.281, 17.886], [8.593, 1.071, 20.448], [3.255, 5.634, 20.959], [8.464, 6.822, 22.865], [10.218, 0.454, 23.149], [6.716, 1.891, 24.678], [1.466, 8.288, 24.254], [6.716, 0.456, 23.151], [3.218, 7.139, 24.685], [10.215, 9.583, 24.624], [8.467, 1.572, 22.863], [9.546, 5.348, 16.347], [8.337, 9.441, 19.587], [1.469, 3.037, 24.255], [1.466, 4.293, 22.674], [4.642, 3.673, 15.248], [3.654, 6.922, 15.949], [3.327, 1.737, 17.275], [2.46, 3.517, 14.177], [2.356, 9.02, 16.522], [5.887, 4.313, 18.038], [2.225, 7.829, 14.917], [7.197, 7.42, 13.726], [5.078, 6.729, 11.324], [6.201, 6.366, 14.489], [0.731, 6.915, 15.378], [8.79, 1.291, 18.506], [0.428, 0.466, 14.347], [4.446, 6.375, 18.463], [2.553, 3.005, 16.028], [11.073, 1.553, 13.011], [0.792, 6.275, 18.291], [1.328, 9.313, 14.029], [6.693, 5.291, 20.858], [5.79, 1.446, 18.412], [10.572, 4.632, 17.805], [7.638, 1.804, 14.706], [6.705, 7.904, 21.141], [1.894, 1.185, 15.396], [6.686, 9.176, 20.213], [6.152, 0.898, 14.845], [7.321, 10.256, 17.013], [6.344, 9.864, 15.745]]}, "run_times": ["melt and quench of 2 cells with the learned potential PET-MAD, 64 runs (172 atoms): 1,992 to 7,139 s each on 4 vCPUs (AMD EPYC, Intel Xeon).", "r²SCAN relaxation, 128 runs (172 atoms): 123 to 1,000 s each on 16 vCPUs (AMD EPYC, Intel Xeon).", "HSE06 single point, 4 runs (172 atoms): 624 to 1,039 s each on 16 vCPUs (AMD EPYC, Intel Xeon)."]}